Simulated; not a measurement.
{"formula": "ScZr2GaC", "space_group": "P4/mmm", "property": "optical response and colour of a metal", "method": {"name": "r²SCAN", "program": "dft", "known_error": "In our tests on 21 metals, its reflectance near 633 nm missed the measured one by 4 percentage points in the median, but by 19 to 28 in copper, TiN and AuAl₂, and in an earlier test by 38 in VN."}, "notes": ["The spectrum is that of independent particles, without local fields or spin–orbit coupling. The free electrons' damping isn't calculated, but taken as 0.1 eV. The transitions between bands are smeared by 0.1 eV, and their lifetimes, which would smooth peaks and dips, are left out.", "A reflectance is a flat surface's at normal incidence, and the colour is that of its mirror reflection in daylight. They and ε are means over polarisations. The film is free-standing and has that mean ε, and the sunlight is AM1.5G. The sphere is far smaller than the wavelength, and a value for a range is a mean over photon energy.", "The lowest plasmon is taken as the first energy at which ε₁ rises through zero with an ε₂ under 2, or under 5 if that zero is sharp. The strongest peak of energy loss can lie far higher. Over 8 eV ε₁ often grazes zero, so the plasmon can be many eV wide, and another zero could have counted. Its energy hasn't been tested against measurement."], "values": {"unscreened_plasma_energy_of_free_electrons_eV": 3.73, "least_unscreened_plasma_energy_over_polarisations_eV": 3.64, "polarisation_of_plasmon_and_onset": "none, as they are those of the mean ε", "lowest_plasmon_eV": 15.83, "interband_onset_eV": null, "reflectance_percent": {"450 nm": 58, "550 nm": 54, "633 nm": 48, "650 nm": 47}, "permittivity_at_633_nm": {"ε1": 20, "ε2": 18}, "interband_ε2": {"0.5 eV": 1.7, "0.75 eV": 3.6, "1 eV": 6.5, "1.25 eV": 9.9, "1.5 eV": 12, "2 eV": 18, "3 eV": 21, "5 eV": 11}, "colour_CIELAB": {"L*": 78, "a*": -2, "b*": -5, "C*": 5}, "sunlight_absorbed_by_an_opaque_piece_percent": 52, "daylight_through_a_10_nm_film_percent": 16, "width_of_hyperbolic_range_eV": 0.0, "absorption_of_a_small_sphere_in_water_um2_per_um3": {"400 to 700 nm": 8.4, "700 to 1350 nm": 3.4}, "mean_interband_ε2_from_800_to_2500_nm": 6.9}, "structure": {"cell": {"a": 4.507, "c": 4.429}, "sites": [["Sc", "1a", 0, 0, 0], ["Zr", "2e", 0, 0.5, 0.5], ["Ga", "1c", 0.5, 0.5, 0], ["C", "1b", 0, 0, 0.5]], "relaxed_in": "r²SCAN", "starting_structure": "a calculated one from the Alexandria database"}, "ground_state": {"method": "r²SCAN", "program": "dft", "energy_above_hull_meV_per_atom": 97, "magnetic_order": "none"}, "notes_on_the_results": {"notes": ["The free electrons' plasma energy is 3.73 eV (3.6 across c and 3.9 along c). The mean ε₁ first rises through zero at 0.76 eV, but with an ε₂ of 6.8 that is too damped to count as a plasmon. The lowest zero that is sharp, or has little loss, is the plasmon at 15.83 eV.", "Up to 8 eV, the mean ε₂ of the transitions between bands has local peaks of 28 at 2.7 eV and 13 at 5.2 eV. It is already over 1 at 0.3 eV, the lowest energy that is looked at, so no onset is given. A clear window, in which it stays under 1 just above the plasmon, is looked for only where the plasmon lies under 5 eV.", "Between 0.5 and 5 eV, a small sphere of it in water absorbs with its most prominent peak at 0.79 eV, where its cross-section for each volume is 8.2 μm² per μm³ and ε is −3.7 + 5.7i for the polarisation that absorbs most. By 5 eV that cross-section has risen further, to 43. The sphere's plasmon needs ε₁ near −3.5 and a small ε₂.", "From 3.81 eV to 4.34 eV, ε₁ is negative for one polarisation and positive for another, and that is the widest of several such stretches. But to count as hyperbolic it has to be larger in size than ε₂ in both, and no such range is 0.05 eV wide. Within that stretch it comes nearest at 4.05 eV, where ε is 2.5 + 9.1i across c and −2.3 + 8.7i along c."]}, "run_times": {"this_property": ["r²SCAN single point with independent-particle optics (5 atoms, 640 k-points, 320-point k-mesh for the optics, 69 bands, k·p interpolation between the k-points): 39 s on 4 vCPUs (Intel Xeon)."]}}